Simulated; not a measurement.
{"material": "amorphous B₃₇N₂₅Si₂₂H₁₆ at 2.419 g/cm³", "family": "covalent amorphous films", "design": {"base": "B", "second": "H", "second_percent": 16, "third": "N", "third_percent": 25, "fourth": "Si", "fourth_percent": 22, "packing": 92}, "nominal_atomic_percent": {"B": 37.0, "H": 16.0, "N": 25.0, "Si": 22.0}, "method": "One cell of this glass, which learned potentials quenched from the melt and DFT then relaxed. One cell's values scatter about the glass's. Springs hindered gas molecules from forming while it was hot, and where there is Si they also hinder any O from bonding to C or H. The density is an input. So fast a quench leaves far more dangling bonds than a real film has, and the composition may really crystallise or unmix. VASP then calculated the cells in r²SCAN+rVV10 at one k-point, without spin. A cell counts as relaxed if no force is over 0.15 eV/Å. A learned potential proposes how the ions follow a strain or a field, and directions in which it slides are pinned. That can leave one cell's modulus a fifth too high. The moduli are Voigt's averages, an upper bound. Neighbours are counted within 0.4 Å of the sum of their covalent radii but not across four-membered rings, and their means are over the atoms other than hydrogen. The mean bond length averages each kind of bond's median, and leaves out bonds to hydrogen. The formation energy is from the elements' crystals and molecules, whose runs had their own cutoff and k-meshes, with no correction. The electrons' responses are plain r²SCAN's. The spectrum is of independent electrons on a finer mesh, with the empty bands raised by HSE06's shift. The index is at 633 nm, from ε∞ in a finite field, with that spectrum's dispersion. A defect's absorption can pull a cell's index below √ε∞.", "check_against_measurements": {"summary": "Against measurements on deposited films, at their measured densities, this method's mean error, and its root-mean-square error in a change, were: Young's modulus 15% high and 31% (9 cases, and 4 with no value); index 31% high and 76% (10 cases, and 7 with no value); dielectric constant κ 4% low and 23% (13 cases, and 1 with no value). Over amorphous materials of all sorts, they were 1% high and 2% for 50 bond lengths, and 1% high and 13% for 53 coordination numbers. The index did no better than predicting no change. No formation energy or thermal conductivity was compared.", "properties": {"Young's modulus": {"bar": "missed, with an error in a change of 31%, against a bar of 22% and 143% for predicting no change", "least_change_taken_as_resolved": "37%"}, "dielectric constant κ": {"bar": "missed, with an error in a change of 23%, against a bar of 15% and 40% for predicting no change", "least_change_taken_as_resolved": "27%"}, "mean bond length": {"bar": "missed, with an error in a change of 2.7% among films, against a bar of 2% and 22% for predicting no change", "least_change_taken_as_resolved": "4%"}, "mean coordination number": {"bar": "missed, with an error in a change of 13% (15% among films), against a bar of 10% and 69% for predicting no change", "least_change_taken_as_resolved": "17%"}}, "failed": {"refractive index": "an error in a change of 76%, against a bar of 3.5% and 18% for predicting no change"}}, "atoms_in_the_cell": {"B": 42, "H": 18, "N": 28, "Si": 25}, "density_g_per_cm3": 2.419, "youngs_modulus_gpa": 157.701, "mean_coordination": 3.853, "mean_bond_length_angstrom": 1.787, "formation_energy_ev_per_atom": -0.292, "pressure_gpa": 3.903, "bulk_modulus_gpa": 134.35, "shear_modulus_gpa": 60.451, "hse06_gap_between_levels_at_gamma_ev": 0.87, "failures": ["It gave no response to a field. Its ε∞ was very uneven or far too large, as a level in the gap can make it, and is left out."], "structure_from_the_learned_potential": {"cubic_cell_side_angstrom": 10.245, "positions_angstrom": {"B": [[6.095, 10.041, 9.291], [4.486, 2.604, 7.774], [6.735, 5.481, 10.18], [2.723, 3.133, 7.204], [2.463, 6.388, 10.171], [5.327, 3.693, 6.623], [8.395, 4.004, 5.399], [2.845, 9.868, 2.671], [6.712, 6.712, 7.955], [7.086, 3.433, 6.522], [7.61, 2.088, 5.563], [4.183, 1.018, 1.535], [9.412, 2.134, 3.035], [10.115, 3.204, 9.767], [0.956, 9.154, 3.804], [8.512, 4.535, 6.982], [9.91, 3.827, 6.273], [0.402, 6.562, 4.032], [8.398, 7.569, 9.537], [4.545, 5.431, 1.113], [5.07, 6.812, 4.118], [5.854, 3.681, 3.207], [5.21, 8.755, 9.849], [4.01, 2.577, 6.126], [4.138, 0.669, 3.216], [4.022, 1.421, 4.758], [7.009, 6.962, 5.451], [9.296, 4.434, 3.222], [1.79, 7.644, 2.036], [8.031, 8.827, 4.196], [2.828, 7.011, 7.893], [6.84, 5.013, 3.787], [5.867, 0.682, 2.492], [7.569, 1.96, 7.302], [9.414, 5.533, 10.144], [6.224, 2.959, 7.977], [0.436, 7.107, 8.64], [6.384, 2.38, 2.167], [0.852, 0.489, 7.941], [4.6, 5.981, 9.001], [4.353, 8.158, 2.044], [2.682, 5.881, 4.731]], "H": [[7.713, 7.646, 0.266], [0.594, 4.556, 6.174], [6.466, 3.495, 8.995], [2.621, 4.314, 7.252], [0.279, 2.215, 0.078], [9.589, 6.723, 4.541], [8.523, 5.657, 7.302], [6.206, 8.294, 1.34], [4.359, 8.263, 9.171], [3.469, 8.356, 6.457], [8.581, 9.955, 4.404], [5.909, 5.337, 0.937], [8.685, 6.843, 2.091], [4.541, 6.089, 2.122], [1.452, 1.612, 1.185], [4.595, 3.93, 3.35], [3.969, 0.105, 0.795], [2.503, 9.262, 9.62]], "N": [[7.766, 7.578, 8.244], [7.996, 8.0, 5.477], [9.659, 6.834, 9.635], [1.838, 6.799, 8.917], [6.058, 5.982, 9.055], [4.07, 2.287, 0.825], [3.956, 6.188, 7.745], [0.257, 4.566, 0.147], [2.345, 3.902, 2.23], [4.971, 8.017, 3.35], [6.44, 6.292, 4.241], [4.08, 6.185, 4.969], [1.484, 0.004, 3.053], [6.283, 6.555, 6.612], [2.926, 8.534, 2.06], [0.658, 7.87, 3.052], [1.743, 6.496, 1.208], [2.658, 8.233, 7.07], [8.234, 4.701, 4.148], [7.096, 2.363, 0.913], [3.814, 5.914, 10.171], [1.559, 6.675, 5.037], [0.374, 5.154, 3.254], [0.037, 7.684, 7.348], [0.784, 9.291, 5.206], [8.059, 5.026, 0.217], [9.174, 3.393, 2.251], [5.267, 8.266, 0.958]], "Si": [[4.007, 3.702, 1.76], [1.127, 4.946, 1.575], [9.586, 2.223, 5.068], [9.177, 2.966, 7.963], [7.542, 0.128, 7.963], [9.084, 9.875, 0.961], [9.109, 8.176, 2.571], [1.364, 2.291, 8.532], [0.474, 0.977, 2.078], [2.59, 9.886, 8.282], [5.107, 0.098, 5.72], [5.725, 2.623, 4.896], [0.711, 0.624, 5.997], [6.054, 9.334, 3.745], [6.891, 0.624, 0.679], [1.914, 4.206, 3.889], [4.863, 5.597, 6.406], [9.576, 10.066, 8.979], [7.655, 1.199, 3.74], [4.767, 0.568, 8.032], [8.455, 3.372, 0.7], [1.199, 7.937, 6.135], [3.47, 2.179, 9.445], [8.65, 8.386, 7.034], [2.228, 2.298, 5.25]]}}, "structure_relaxed_by_dft": {"cubic_cell_side_angstrom": 10.245, "positions_angstrom": {"B": [[6.161, 10.048, 9.286], [4.459, 2.654, 7.772], [6.72, 5.515, 10.206], [2.741, 3.165, 7.138], [2.424, 6.401, 10.19], [5.329, 3.699, 6.618], [8.39, 3.997, 5.352], [2.92, 9.84, 2.707], [6.657, 6.704, 7.967], [7.105, 3.437, 6.509], [7.574, 2.041, 5.548], [4.306, 1.017, 1.503], [9.424, 2.048, 2.998], [10.156, 3.254, 9.746], [0.995, 9.153, 3.833], [8.517, 4.595, 6.914], [9.917, 3.788, 6.196], [0.378, 6.567, 4.054], [8.311, 7.46, 9.551], [4.508, 5.479, 1.142], [5.062, 6.798, 4.118], [5.818, 3.685, 3.157], [5.255, 8.761, 9.822], [4.066, 2.488, 6.123], [4.241, 0.603, 3.208], [3.97, 1.391, 4.739], [6.977, 6.951, 5.457], [9.291, 4.407, 3.209], [1.804, 7.652, 2.065], [8.038, 8.913, 4.225], [2.789, 7.008, 7.925], [6.803, 4.994, 3.748], [5.899, 0.732, 2.468], [7.59, 1.976, 7.31], [9.399, 5.558, 10.172], [6.234, 2.932, 7.982], [0.39, 7.14, 8.679], [6.341, 2.41, 2.079], [0.932, 0.531, 7.937], [4.56, 5.956, 9.006], [4.397, 8.128, 2.026], [2.637, 5.904, 4.75]], "H": [[7.608, 7.485, 0.275], [0.583, 4.54, 6.054], [6.427, 3.439, 9.032], [2.633, 4.354, 7.141], [0.248, 2.249, 0.077], [9.538, 6.739, 4.519], [8.598, 5.76, 6.999], [6.234, 8.306, 1.308], [4.381, 8.3, 9.137], [3.439, 8.358, 6.479], [8.78, 9.918, 4.435], [5.889, 5.402, 0.987], [8.692, 6.852, 2.104], [4.475, 6.141, 2.149], [1.499, 1.507, 1.103], [4.555, 3.793, 3.389], [4.075, 0.113, 0.757], [2.533, 9.243, 9.659]], "N": [[7.727, 7.554, 8.263], [7.92, 8.044, 5.472], [9.619, 6.86, 9.674], [1.789, 6.806, 8.937], [6.016, 5.952, 9.06], [4.106, 2.318, 0.851], [3.909, 6.179, 7.754], [0.249, 4.599, 0.15], [2.334, 3.917, 2.228], [5.05, 8.004, 3.334], [6.416, 6.247, 4.272], [4.04, 6.203, 4.961], [1.552, 10.242, 3.079], [6.23, 6.578, 6.62], [2.967, 8.5, 2.106], [0.665, 7.881, 3.08], [1.713, 6.516, 1.229], [2.64, 8.252, 7.12], [8.204, 4.669, 4.087], [7.137, 2.357, 0.888], [3.778, 5.93, 10.192], [1.505, 6.671, 5.103], [0.36, 5.169, 3.267], [10.227, 7.758, 7.397], [0.815, 9.309, 5.229], [8.043, 5.034, 0.249], [9.232, 3.351, 2.236], [5.293, 8.268, 0.928]], "Si": [[4.006, 3.738, 1.776], [1.109, 4.96, 1.596], [9.551, 2.169, 5.039], [9.172, 3.085, 7.954], [7.649, 0.164, 8.025], [9.122, 9.812, 0.944], [9.11, 8.178, 2.616], [1.36, 2.383, 8.443], [0.534, 0.934, 2.064], [2.617, 9.858, 8.315], [4.869, 10.223, 5.767], [5.732, 2.621, 4.857], [0.697, 0.654, 5.997], [5.952, 9.421, 3.761], [6.946, 0.604, 0.685], [1.893, 4.222, 3.898], [4.823, 5.608, 6.406], [9.688, 10.182, 9.021], [7.681, 0.995, 3.677], [4.759, 0.596, 8.128], [8.48, 3.384, 0.7], [1.162, 7.956, 6.183], [3.462, 2.23, 9.483], [8.572, 8.413, 7.042], [2.236, 2.298, 5.236]]}}, "run_times": ["melt and quenches on learned NEPs in LAMMPS, and an anneal on PET-MAD-S 1.6, 6 runs (113 to 115 atoms): 4,989 to 7,455 s each on 4 vCPUs (AMD EPYC).", "r²SCAN+rVV10 relaxation in VASP, 4 runs (113 to 115 atoms): 482 to 750 s each on 16 vCPUs (AMD EPYC).", "r²SCAN response to a field in VASP, 3 runs (113 atoms): 860 to 1,927 s each on 16 vCPUs (AMD EPYC).", "r²SCAN+rVV10 force constants in VASP, 3 runs (113 atoms): 434 to 975 s each on 16 vCPUs (AMD EPYC, Intel Xeon).", "r²SCAN+rVV10 elastic constants in VASP, 4 runs (113 to 115 atoms): 832 to 1,212 s each on 16 vCPUs (AMD EPYC).", "HSE06 levels in VASP, 3 runs (113 atoms): 85 to 120 s each on 16 vCPUs (AMD EPYC).", "r²SCAN optical spectrum in VASP, 3 runs (113 atoms): 278 to 470 s each on 16 vCPUs (AMD EPYC)."]}